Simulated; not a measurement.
{"formula": "Ti2C", "space_group": "Pnma", "property": "relaxed structure and formation energy", "method": {"name": "r²SCAN", "program": "our DFT code", "known_error": "On alloys and other crystals with few anions or none in our tests, it missed measured formation enthalpies by 0.05 eV per atom and volumes by 1.5% on average. Its competing phases and elements may have used one too. Put on one zero, their energies agreed within 0.13 meV per atom in nine of ten, but about one magnetic run in fifty ended in another state."}, "notes": ["A learned potential took the relaxation's first steps, and DFT finished it. No distortion of lower symmetry was looked for, except any that an order of spins or orbitals brings, so the crystal may be unstable against one.", "The hull is built from a list of measured and predicted phases of these elements, in the same method. Most of those were relaxed by a learned potential and then loosely by DFT, which in a few left the potential's cell as it was.", "In our tests the cohesive energies of 22 transition metals missed by 0.4 eV per atom on average, and a compound carries its elements' errors in proportion.", "The states at the Fermi level are averaged over about 0.1 eV.", "A label such as Ti1 counts that element's sites, in the structure's order.", "The formation energy is relative to ω-Ti (lower in r²SCAN than its usual form) and graphite."], "values": {"formation_energy_eV_per_atom": -0.726, "energy_above_hull_meV_per_atom": 26, "cohesive_energy_eV_per_atom": 6.39, "band_gap_eV": 0.0, "states_at_fermi_level_per_eV_per_atom": 0.67, "unenhanced_sommerfeld_coefficient_mJ_per_K2_per_mol_of_atoms": 1.59, "density_g_per_cm3": 4.5, "volume_Å3_per_atom": 13.25, "magnetic_order": "none", "dimensions_of_bonding": 3, "is_polar": false, "nearest_neighbours_Å": {"Ti–C": 2.1}, "neighbours": {"Ti1": "3 C (1 at 2.10 and 2 at 2.13 Å) and 11 Ti at 2.86 to 3.13 Å", "Ti2": "3 C (1 at 2.10 and 2 at 2.11 Å) and 11 Ti at 2.86 to 3.13 Å", "C": "6 Ti (2 at 2.10, 2 at 2.11 and 2 at 2.13 Å) [CTi₆ octahedron, angles 85 to 96°]"}, "lowest_mixture_of_other_formulas": [{"formula": "Ti3C2", "space_group": "Fddd", "share_of_atoms": 0.833, "formation_energy_eV_per_atom": -0.903, "structure_is_from": "Alexandria"}, {"formula": "Ti", "share_of_atoms": 0.167}], "energy_above_that_mixture_meV_per_atom": 26}, "structure": {"cell": {"a": 10.123, "b": 3.132, "c": 5.014}, "sites": [["Ti", "4c", 0.0204, 0.25, 0.2405], ["Ti", "4c", 0.2268, 0.25, 0.8519], ["C", "4c", 0.3714, 0.25, 0.552]], "relaxed_in": "r²SCAN", "before_relaxation": {"source": "a calculated one from the Alexandria database", "space_group": "Pnma", "cell": {"a": 10.052, "b": 3.123, "c": 5.083}, "sites": [["Ti", "4c", 0.0107, 0.25, 0.2385], ["Ti", "4c", 0.2388, 0.25, 0.897], ["C", "4c", 0.3725, 0.25, 0.5743]]}}, "repeats": [{"of": "relaxation and ground state", "report": ["VASP relaxed Ti₂C again in r²SCAN, from our DFT code's structure but with its own starting spins, with VASP's own PAW files and energies of the elements. Our DFT code's values are in brackets.", "It has space group Pnma, with a = 10.125 Å (10.123 Å), b = 3.132 Å (3.132 Å), c = 5.014 Å (5.014 Å), and no atom shifted by more than 0.002 Å within the cell.", "Formation energy: −0.728 eV per atom (−0.726).", "Volume: 13.25 Å³ per atom (13.25).", "Gap: 0.00 eV (0.00)."], "run_times": {"this_calculation": ["The learned potential PET-OMat, finite-difference Hessian to precondition DFT's relaxation (12 atoms): 11 s on 4 vCPUs (AMD EPYC)."]}}], "notes_on_the_results": {"notes": ["Another structure of this formula, one from the Materials Project in space group Fd-3m, lies 21 meV per atom below the crystal. That structure has a formation energy of −0.747 eV per atom and 13.3 Å³ per atom, and is listed with 12 atoms in its primitive cell. On its own mesh of k-points, that structure's gap is zero in r²SCAN. The Materials Project or the COD lists a sample in that space group.", "No lower state came from starting with parallel or opposed spins."]}, "run_times": {"relaxation_and_ground_state": ["The learned potential PET-MAD, first guess at the structure, which DFT may not use (12 atoms): 14 s on 4 vCPUs (AMD EPYC).", "Our DFT code, r²SCAN single point, 9 runs (12 atoms): from 13 s (216 k-points, light settings) to 43 s (216 k-points, spin-polarised, light settings) on 4 vCPUs (AMD EPYC), summing to 4.6 min.", "Our DFT code, r²SCAN single point, 3 runs (12 atoms): from 12 s to 18 s (both of those: 216 k-points, spin-polarised, light settings) on 16 vCPUs (AMD EPYC), summing to 43 s.", "Our DFT code, r²SCAN relaxation (12 atoms, 240 k-points, 7 steps): 19 s on 16 vCPUs (AMD EPYC).", "Our DFT code, r²SCAN single point with band energies (12 atoms, 288 k-points, bands at 251 k-points): 13 s on 16 vCPUs (AMD EPYC).", "Together these used 39 vCPU-minutes."]}}